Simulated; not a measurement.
{"reaction": "[Sn(C₆H₄O₂)(OH)₄]²⁻ + 2 H⁺ + 2 e⁻ ⇌ [Sn(C₆H₄O₂)(OH)₂]²⁻ + 2 H₂O", "what": "Reduction of Sn(IV) with 1 × catecholate, at a net charge of −2, to Sn(II), with a proton for each electron", "ligand": {"name": "catecholate", "as_a_neutral_molecule": "C₆H₆O₂", "SMILES_without_its_movable_protons,_and_with_its_donors_numbered": "[O-:1]c1ccccc1[O-:2]"}, "about": "An equilibrium in water at 25 °C and infinite dilution, of the sort that decides what wet etches, cleans and polishes dissolve and keep in solution. A complex here has one central atom, and is given in its lowest form found, with whatever number of bound waters that has. Ions and ligands are crossed to fill series, so many of these species would really precipitate, polymerise or react further, or form too slowly to be seen, and none of that is considered.", "series": ["Reduction of M(IV) with 1 × catecholate, at a net charge of −2, to M(II), with a proton for each electron", "Reduction of Sn(IV) with 1 × L, at a net charge of −2, to Sn(II), with a proton for each electron", "Reduction of Sn(IV) with n × catecholate, at a net charge of −2, to Sn(II), with a proton for each electron", "Reduction of Sn(IV) with 1 × catecholate, at a net charge of q, to Sn(II), with a proton for each electron"], "method": {"solvent": "There are two models of the water, both inside a continuum. The fuller one gives each solute 12 explicit outer waters, beyond any that are bound to its centre. The other has no outer waters. The continuum has no hydrogen bonds, and hydrates small or highly charged ions too weakly, so without outer waters a reaction that neutralises charge is often too favourable by many powers of ten.", "structures": "The learned potential OrbMol-v2, with a cheap continuum and corrections from DFT, searched the number of bound waters, the donors, the protons' places, the shape and the conformation. The lowest forms were then relaxed in B3LYP-D4 by PySCF, in C-PCM water with SMD's radii, with def2-SVP on H to F, def2-TZVP on heavier atoms (less the main groups' f functions), and diffuse functions on N, chalcogens and halogens. They were ranked by their free energy in ωB97M-V, the main method, less 8 kJ/mol for each bound water, which is our estimate of its gain from outer waters. The lowest was given outer waters, as were any close second and any likely form with one or two more bound waters, which may last only among outer ones. The lowest of those was then taken, by that method and the potential's vibrations, or by DFT's own where those were in doubt. It's used in every method. The model with no outer waters uses the form from which that cluster was begun, which needn't be its own lowest. Except under its clusters, a species is described below as it is with no outer waters.", "outer_waters": "The learned potential searched about 250 arrangements of the outer waters on that form, and B3LYP-D4 relaxed the whole of the likeliest cluster in which the solute keeps its protons and ligands. Its vibrations are from one-sided differences of DFT's forces, less the potential's estimate of their anharmonic error. A solute X has the chemical potential of X(H₂O)₁₂, less that of (H₂O)₁₂ at a twelfth of the liquid's concentration. One minimum so stands for the liquid's many arrangements. Bound waters may come off as it relaxes, which leaves more than 12 outer ones, and those further ones are subtracted at water's own chemical potential. The solute's conformation isn't searched again among the waters, so it may keep an inner hydrogen bond that they would really open. A free ligand, or an ion with only water's ligands, usually has the mean of two or three independent searches. Any CCSD(T) value with outer waters is ωB97M-V's, plus what CCSD(T) changes in the reaction without them, in which each proton is for this counted as H₃O⁺ less H₂O. There is none if a species has another form among the waters.", "free_energies": "All methods share the terms for nuclear motion: a rigid rotor with B3LYP-D4's unscaled harmonic vibrations, from differences of its forces, with Grimme's free-rotor entropy for modes under about 100 cm⁻¹. Small imaginary wavenumbers, which waters' nearly free turns often give, count as real. The terms include the spin's multiplicity and the symmetry number, which for a complex and its clusters is that of its donors on the nearest ideal polyhedron, halved if it's chiral and its ligand isn't. A linear complex has the whole molecule's, if that is larger. Other forms, conformers and orbital degeneracy aren't counted. Solutes are at 1 mol/L, and water is the pure liquid.", "energies": "Final energies are single points by PySCF, in the def2-TZVPD basis with density fitting, in SMD's continuum of water at 25 °C, with SMD18's radii for Br and I and at least 2 Å for each metal. Elements past Kr have def2's scalar-relativistic core potentials, and there is no other relativity, no spin–orbit coupling and no counterpoise correction. The second continuum is C-PCM, with 1.2 times the van der Waals radii (1.32 Å for H, and at least 2.4 Å for metals) and no surface tensions. The values in a vacuum are on the same structures. There most ions with two or more negative charges don't bind their last electrons, which only the basis holds in. CCSD(T) is a composite estimate of its basis limit in a vacuum, with ωB97M-V's solvation energy added: Hartree–Fock in quadruple zeta, MP2's correlation extrapolated from triple and quadruple zeta (both by PySCF), and Psi4's DLPNO-CCSD(T) less its local MP2 in triple zeta, with its normal cut-offs, but for a tight one on pairs and looser ones on triples. The bases are jun-cc-pV(n+d)Z for H, B to F and Al to Cl, cc-pwCVnZ for the d block, and aug-cc-pwCVnZ less its highest diffuse shell for the heavier p block, with core potentials from Cu on. The d block's outer cores and the heavier p block's d shells are correlated, and other cores are frozen. On 14 small reactions of ours, the local approximation was 0.014 eV (0.6% of their mean size) from canonical CCSD(T) on average, and at most 0.04 eV (3%), and bound every complex a little too weakly.", "water": "With outer waters, a water molecule's chemical potential is the step from (H₂O)₁₂ to (H₂O)₁₃, by the means of about 16 searches of each. Without them, it's that of one molecule in the continuum, at 55.34 mol/L.", "electrons": "The electron is at the standard hydrogen electrode, with H₂ gas at 1 bar calculated in the same method.", "properties": "Charges, spins and Wiberg's bond orders are of ωB97M-V's orbitals in SMD, in intrinsic atomic orbitals that are built on the free atoms' Hartree–Fock orbitals. The frontier levels are that calculation's too, where the lowest empty one is often a diffuse state, and the dipole is about the centre of mass.", "tests": "Of 464 species that were searched again with twice the starts, 13 came out over 14 kJ/mol lower with outer waters, which is 2.5 powers of ten in a constant, and 13 as much higher. The largest fall was 25 kJ/mol. Of 925 searches of outer waters on ions that had several, 1 ended over 25 kJ/mol above their middle one, or the lower of two. Such a stray is left out, but wouldn't be noticed in a complex with a ligand, which nearly always has only one. In 189 reactions with no outer waters, ωB97M-V/def2-QZVPPD was 2.9 kJ/mol from the main method on average (4.2% of their free energies' mean size). In 189 reactions with no outer waters, ωB97M-V by Psi4 was 0.9 kJ/mol from the main method on average (1.3% of their free energies' mean size).", "runs": "The runs below include those on rival forms, whose warnings needn't apply to the forms that are used."}, "results": [{"model": "with 12 outer waters", "equation": "[Sn(C₆H₄O₂)(OH)₄]²⁻ + 2 H⁺ + 2 e⁻ ⇌ [Sn(C₆H₄O₂)(OH)₂]²⁻ + 2 H₂O", "known_error": "Against 76 potentials that were measured, or follow from measured constants, ωB97M-V's values with 12 outer waters were 0.20 V off on average (34% of their mean size), with a mean error of +0.12. The other methods' average misses were: PBE0-D3(BJ) 0.19, r²SCAN-D4 0.31, CCSD(T) 0.08 (on 12). Between like-charged cases that differ only in the ion or the ligand, the 104 changes were off by 35% of their measured mean size, and 96% of the 83 of 0.2 V or more had the right sign. Within one oxidation state, the 46 changes were off by 14% of their measured mean size, and 100% of the 35 of 0.2 V or more had the right sign. The check of ωB97M-V, whose marks were 0.3 V, 50% and 85%, was passed. For the 2 with this case's charges, the mean error was −0.12. For the 4 with this ion, the mean error was −0.08. Too few have this ligand to give an error for those.", "scatter": "Independent searches of one solute's outer waters scatter by about 6 kJ/mol, which here is a standard deviation of about 0.04 in the value.", "standard potential against the hydrogen electrode, in V": {"ωB97M-V": -0.23, "PBE0-D3(BJ)": -0.11, "r²SCAN-D4": -0.25, "CCSD(T)": -0.27}, "agreement": "The 4 methods agree in sign, and span 0.16, or 70% of ωB97M-V's value. They share the structures and the model of the water, whose errors aren't in that spread."}, {"model": "with no outer waters", "equation": "[Sn(C₆H₄O₂)(OH)₄]²⁻ + 2 H⁺ + 2 e⁻ ⇌ [Sn(C₆H₄O₂)(OH)₂]²⁻ + 2 H₂O", "known_error": "Against 76 potentials that were measured, or follow from measured constants, ωB97M-V's values with no outer waters were 0.47 V off on average (83% of their mean size), with a mean error of +0.43. The other methods' average misses were: PBE0-D3(BJ) 0.36, r²SCAN-D4 0.27, LC-ωPBE-D3(BJ) 0.44, CCSD(T) 0.29 (on 12). Between like-charged cases that differ only in the ion or the ligand, the 104 changes were off by 29% of their measured mean size, and 99% of the 83 of 0.2 V or more had the right sign. Within one oxidation state, the 46 changes were off by 18% of their measured mean size, and 100% of the 35 of 0.2 V or more had the right sign. The check of ωB97M-V, whose marks were 0.3 V, 50% and 85%, was missed. For the 2 with this case's charges, the mean error was −0.19. For the 4 with this ion, the mean error was +0.70. Too few have this ligand to give an error for those.", "standard potential against the hydrogen electrode, in V": {"ωB97M-V": -0.13, "PBE0-D3(BJ)": -0.05, "r²SCAN-D4": -0.19, "LC-ωPBE-D3(BJ)": -0.22, "CCSD(T)": -0.16}, "agreement": "The 5 methods agree in sign, and span 0.17, or 131% of ωB97M-V's value. They share the structures and the model of the water, whose errors aren't in that spread.", "in_another_continuum": {"ωB97M-V in C-PCM": -0.16}}], "change_per_unit_of_pH_V": -0.059, "free_energy's_parts_kJ_per_mol, with H₂ as the reductant": {"ωB97M-V energy in a vacuum": 90.4, "ωB97M-V SMD solvation": -54.8, "B3LYP-D4 nuclear motion, with spin and symmetry": -10.8, "total with no outer waters": 24.8, "ωB97M-V change to the model with outer waters": 20.5, "total with 12 outer waters": 45.3}, "species": [{"species": "[Sn(C₆H₄O₂)(OH)₄]²⁻", "spin": "singlet", "coordination_number": 6, "shape": "octahedral", "opposite_each_other": ["OH and OH", "OH and phenolic O of C₆H₄O₂", "OH and phenolic O of C₆H₄O₂"], "bonds_to_the_centre": [{"donor": "phenolic O of C₆H₄O₂", "B3LYP-D4_lengths_Å": [2.128, 2.136], "ωB97M-V_bond_orders": [0.42, 0.42]}, {"donor": "OH", "B3LYP-D4_lengths_Å": [2.064, 2.069, 2.076, 2.087], "ωB97M-V_bond_orders": [0.53, 0.53, 0.52, 0.51]}], "ωB97M-V_charges_e": {"Sn": 1.9, "C₆H₄O₂": -1.38, "OH, on average": -0.63}, "most_positive_proton": {"on": "O", "ωB97M-V_charge_e": 0.378, "B3LYP-D4_bond_length_Å": 0.969}, "ωB97M-V_levels_eV": {"highest filled": -7.31, "lowest empty": 0.655}, "ωB97M-V_dipole_D": 6.84, "ωB97M-V_SMD_solvation_energy_kJ_per_mol": -814.4, "CCSD_T1_diagnostic": 0.0153, "B3LYP-D4_zero_point_energy_kJ_per_mol": 359.1, "symmetry_number": 2, "searched": {"relaxations by the learned potential": 176, "constitutions ranked by DFT": 10, "forms that DFT began to relax": 9}, "B3LYP-D4_harmonic_wavenumbers_cm⁻¹": "33 92 104 122 143 167 181 183 186 193 204 210 228 235 240 243 321 428 473 474 485 510 527 537 584 620 623 754 758 769 775 798 803 810 866 873 938 979 1044 1107 1142 1226 1280 1289 1358 1474 1512 1614 1627 3161 3168 3176 3187 3797 3798 3799 3803", "B3LYP-D4_atoms_Å": "Sn 0.000 0.000 0.000; O 0.710 1.899 -0.672; C 1.837 1.797 -1.397; C 2.480 2.911 -1.952; C 3.658 2.760 -2.701; C 4.202 1.489 -2.899; C 3.569 0.362 -2.350; C 2.393 0.495 -1.602; O 1.758 -0.559 -1.061; H 2.045 3.901 -1.789; H 4.145 3.643 -3.126; H 5.119 1.364 -3.481; H 3.984 -0.639 -2.499; O -0.359 -1.959 0.545; O -1.703 0.874 0.787; O 1.049 0.234 1.789; O -1.045 -0.312 -1.766; H -1.540 1.112 1.712; H 0.059 -2.140 1.400; H 1.467 1.109 1.797; H -1.984 -0.120 -1.628", "its_clusters_with_outer_waters": [{"hydrogen_bonds_given_to_the_outer_waters": 3, "hydrogen_bonds_taken_from_them": 10, "ωB97M-V_charge_on_them_e": -0.69, "B3LYP-D4_bonds_to_the_centre_Å": {"phenolic O of C₆H₄O₂": [2.119, 2.121], "OH": [2.067, 2.073, 2.077, 2.084]}, "ωB97M-V_chemical_potential_less_that_with_no_outer_waters_kJ_per_mol": -38.5}], "the_first_cluster's_B3LYP-D4_atoms_Å": "Sn 0.000 0.000 0.000; O 0.441 2.027 -0.430; C 1.543 2.171 -1.197; C 1.969 3.415 -1.674; C 3.119 3.511 -2.474; C 3.841 2.361 -2.801; C 3.418 1.106 -2.335; C 2.276 0.997 -1.536; O 1.821 -0.181 -1.073; H 1.392 4.306 -1.412; H 3.443 4.489 -2.838; H 4.736 2.431 -3.424; H 3.971 0.198 -2.590; O -0.201 -2.048 0.287; O -1.786 0.590 0.855; O 1.027 0.000 1.801; O -0.922 -0.226 -1.856; H -2.051 -0.037 1.566; H 0.217 -2.302 1.124; H 1.332 0.885 2.096; H -1.880 -0.373 -1.743; O -3.692 -0.488 -0.823; H -3.122 0.039 -0.211; H -3.533 -1.403 -0.511; O -0.096 -1.470 3.715; H 0.031 -1.027 4.566; H 0.341 -0.875 3.038; O 3.010 -1.915 1.835; H 2.323 -1.204 1.814; H 3.112 -2.180 0.895; O 0.068 3.940 1.422; H 0.198 3.295 0.680; H -0.816 3.684 1.773; O 0.195 -1.903 -3.618; H -0.492 -2.139 -4.258; H -0.249 -1.277 -2.978; O -0.503 1.742 -3.691; H -0.657 1.043 -3.003; H 0.247 2.250 -3.344; O -2.398 2.877 2.104; H -2.165 2.026 1.634; H -2.503 2.626 3.034; O 0.774 -3.741 -1.604; H 0.397 -3.171 -0.887; H 0.586 -3.214 -2.414; O 3.213 -2.475 -0.955; H 2.476 -3.080 -1.195; H 2.791 -1.585 -1.065; O 1.940 2.488 2.770; H 1.256 3.091 2.380; H 1.802 2.535 3.728; O -2.685 -1.294 2.786; H -1.785 -1.433 3.167; H -2.774 -1.967 2.078; O -2.734 -2.843 0.428; H -1.765 -2.614 0.329; H -2.801 -3.801 0.303"}, {"species": "[Sn(C₆H₄O₂)(OH)₂]²⁻", "spin": "singlet", "coordination_number": 4, "shape": "distorted seesaw", "bonds_to_the_centre": [{"donor": "phenolic O of C₆H₄O₂", "B3LYP-D4_lengths_Å": [2.181, 2.423], "ωB97M-V_bond_orders": [0.46, 0.3]}, {"donor": "OH", "B3LYP-D4_lengths_Å": [2.143, 2.23], "ωB97M-V_bond_orders": [0.54, 0.46]}], "ωB97M-V_charges_e": {"Sn": 0.93, "C₆H₄O₂": -1.52, "OH, on average": -0.7}, "most_positive_proton": {"on": "O", "ωB97M-V_charge_e": 0.358, "B3LYP-D4_bond_length_Å": 0.97}, "ωB97M-V_levels_eV": {"highest filled": -6.874, "lowest empty": 1.089}, "ωB97M-V_dipole_D": 6.36, "ωB97M-V_SMD_solvation_energy_kJ_per_mol": -807.5, "CCSD_T1_diagnostic": 0.0172, "B3LYP-D4_zero_point_energy_kJ_per_mol": 286.4, "symmetry_number": 0.5, "searched": {"relaxations by the learned potential": 176, "constitutions ranked by DFT": 18, "forms that DFT began to relax": 9}, "B3LYP-D4_harmonic_wavenumbers_cm⁻¹": "39 71 98 127 138 167 190 200 212 265 310 316 395 447 474 516 584 596 609 639 702 749 756 794 858 873 926 968 1046 1105 1141 1229 1277 1294 1351 1465 1511 1602 1612 3149 3155 3165 3180 3787 3793", "B3LYP-D4_atoms_Å": "Sn 0.000 0.000 0.000; O 0.184 -0.075 2.172; C 0.498 1.050 2.835; C 0.546 1.092 4.235; C 0.869 2.276 4.921; C 1.148 3.437 4.196; C 1.106 3.414 2.792; C 0.791 2.239 2.081; O 0.757 2.174 0.756; H 0.322 0.175 4.790; H 0.900 2.281 6.014; H 1.400 4.367 4.715; H 1.326 4.320 2.219; O -1.240 -1.815 0.374; O -1.898 0.992 0.067; H -1.713 1.938 0.175; H -0.931 -2.506 -0.231", "its_clusters_with_outer_waters": [{"hydrogen_bonds_given_to_the_outer_waters": 2, "hydrogen_bonds_taken_from_them": 8, "ωB97M-V_charge_on_them_e": -0.69, "B3LYP-D4_bonds_to_the_centre_Å": {"phenolic O of C₆H₄O₂": [2.21, 2.454], "OH": [2.141, 2.223]}, "ωB97M-V_chemical_potential_less_that_with_no_outer_waters_kJ_per_mol": -36.1}], "the_first_cluster's_B3LYP-D4_atoms_Å": "Sn 0.000 0.000 0.000; O 0.085 -0.988 1.975; C 0.560 -0.298 3.040; C 0.781 -0.921 4.275; C 1.263 -0.190 5.373; C 1.527 1.175 5.235; C 1.311 1.809 4.003; C 0.832 1.094 2.892; O 0.616 1.658 1.701; H 0.570 -1.989 4.370; H 1.429 -0.694 6.328; H 1.903 1.753 6.084; H 1.515 2.878 3.883; O -1.194 -1.787 -0.568; O -1.940 0.870 0.253; H -1.852 1.760 0.644; H -0.578 -2.534 -0.708; O -3.454 -2.593 0.558; H -3.928 -1.733 0.627; H -2.594 -2.335 0.106; O -0.569 -4.789 3.218; H -1.171 -4.003 3.112; H -0.992 -5.501 2.715; O -2.451 -1.514 -2.868; H -1.966 -1.640 -1.990; H -3.267 -2.028 -2.778; O -1.999 -2.508 2.896; H -2.606 -2.600 2.121; H -1.266 -1.942 2.547; O 0.718 -3.983 -0.854; H 1.011 -3.794 0.076; H 1.447 -3.678 -1.413; O 0.107 4.979 -0.363; H 0.900 4.428 -0.126; H -0.122 4.711 -1.265; O 2.184 3.406 0.462; H 1.646 2.750 0.992; H 2.497 2.887 -0.309; O 2.884 1.714 -1.715; H 2.606 2.090 -2.565; H 2.190 1.062 -1.503; O -2.878 1.204 -2.301; H -2.545 1.152 -1.369; H -2.795 0.275 -2.610; O -4.392 0.020 0.790; H -4.929 0.320 0.042; H -3.466 0.355 0.592; O -1.348 3.457 1.553; H -0.594 2.824 1.703; H -0.988 4.063 0.870; O 1.346 -3.388 1.721; H 0.759 -3.976 2.247; H 0.915 -2.498 1.806"}], "run_times": ["a search by a learned potential (OrbMol-v2, with a cheap continuum), with single points and forces by B3LYP-D4 in C-PCM water in PySCF, 2 runs (23 to 24 atoms): 587 to 609 s each on 8 vCPUs (AMD EPYC).", "relaxation of the likeliest forms by B3LYP-D4 in C-PCM water, in PySCF, 2 runs (20 to 24 atoms): 583 to 653 s each on 8 vCPUs (AMD EPYC, Intel Xeon).", "a search by a learned potential (OrbMol-v2, with a cheap continuum), with single points by B3LYP-D4 in C-PCM water in PySCF (3 atoms): 18 s on 8 vCPUs (AMD EPYC).", "relaxation of the likeliest forms by B3LYP-D4 in C-PCM water, in PySCF (3 atoms): 17 s on 4 vCPUs (AMD EPYC).", "vibrations by B3LYP-D4 in C-PCM water, in PySCF, 2 runs (2 to 3 atoms): 5 to 7 s each on 4 vCPUs (AMD EPYC).", "def2-TZVPD single points in PySCF, in four functionals in SMD water, and in ωB97M-V also in C-PCM and a vacuum, 9 runs (2 to 21 atoms): 5 to 996 s each on 4 vCPUs (AMD EPYC, Intel Xeon).", "def2-TZVPD single points in PySCF, in four functionals in SMD water, and in ωB97M-V also in C-PCM and a vacuum (24 atoms): 401 s on 8 vCPUs (AMD EPYC).", "vibrations by B3LYP-D4 in C-PCM water, in PySCF, 2 runs (17 to 21 atoms): 365 to 493 s each on 16 vCPUs (AMD EPYC, Intel Xeon).", "a search of outer waters by a learned potential (OrbMol-v2, with a cheap continuum), 2 runs (53 to 57 atoms): 872 to 1,483 s each on 32 vCPUs (AMD EPYC, Intel Xeon).", "relaxation with outer waters by B3LYP-D4 in C-PCM water, in PySCF, 2 runs (53 to 57 atoms): 824 to 2,156 s each on 16 vCPUs (AMD EPYC, Intel Xeon).", "vibrations with outer waters by B3LYP-D4 in C-PCM water, in PySCF, 5 runs (53 to 57 atoms): 1,786 to 2,406 s each on 32 vCPUs (AMD EPYC, Intel Xeon).", "def2-TZVPD single points in PySCF, in three functionals in SMD water, 2 runs (53 to 57 atoms): 786 to 1,077 s each on 32 vCPUs (AMD EPYC).", "a search for forms with more bound waters by a learned potential (OrbMol-v2, with a cheap continuum), with single points by B3LYP-D4 in C-PCM water in PySCF (20 atoms): 81 s on 8 vCPUs (AMD EPYC).", "relaxation by B3LYP-D4 in C-PCM water, in PySCF (2 atoms): 17 s on 4 vCPUs (AMD EPYC)."]}